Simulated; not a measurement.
{"formula": "SrNdAuTe3", "space_group": "Cmcm", "property": "band gap", "method": {"name": "HSE06, without phonons or spin–orbit coupling, but for the values that name the coupling", "program": "our DFT code", "known_error": "In our tests on six semiconductors with 4f electrons in the core, HSE06's gap was narrower than the measured one, mostly an edge of absorption, by 0.35 eV on average and by up to 0.6."}, "notes": ["HSE06's band edges were sought on its k-mesh, at points where the ground state's bands lie at or near their edges, and where its own levels pointed to a narrower gap. So a place that symmetry doesn't fix is usually taken from those bands, and is only rough.", "Real 4f levels can lie within the gap, and absorb light below it.", "Coordinates of k are in the reciprocal axes of the conventional cell.", "The remaining notes are on the crystal's structure and ground state.", "Nd is calculated as trivalent, with its 4f electrons held in the core, so their moment and levels are left out. Its PAW file is pslibrary's, regenerated with an added f projector that was set by agreement with VASP.", "The ground state's values with spin–orbit coupling are our DFT code's without it, plus the changes that VASP finds in r²SCAN, since our DFT code can't add it with our PAW files that hold 4f electrons in the core."], "caution": "The crystal's structure or ground state is in some doubt; see the notes after the results.", "structure": {"cell": {"a": 4.41, "b": 14.735, "c": 11.54}, "sites": [["Sr", "4c", 0, 0.2386, 0.25], ["Nd", "4a", 0, 0, 0], ["Au", "4c", 0, 0.531, 0.25], ["Te", "4c", 0, 0.9105, 0.25], ["Te", "8f", 0, 0.3529, 0.5617]], "relaxed_in": "r²SCAN+rVV10", "starting_structure": "a calculated one from the Alexandria database"}, "values": {"band_gap_eV": 1.17, "gap_type": "indirect", "valence_top_at": "Γ", "conduction_bottom_at": "near k = (0, 0.86, 0)", "least_direct_gap_eV": 1.36, "least_direct_gap_at": "Γ", "band_gap_with_spin_orbit_eV": 0.97, "least_direct_gap_with_spin_orbit_eV": 1.16}, "ground_state": {"method": "r²SCAN+rVV10", "program": "our DFT code", "energy_above_hull_meV_per_atom": 30, "band_gap_eV": 0.85, "band_gap_with_spin_orbit_eV": 0.65, "magnetic_order_without_4f_moments": "none"}, "notes_on_the_results": {"notes": ["The gap with spin–orbit coupling is HSE06's, less the 0.20 eV that the coupling takes from the gap in VASP's r²SCAN on this structure. That is only an estimate, and may be too wide, since VASP's band edges weren't searched for. The least direct gap with it is estimated in the same way. The coupling can't be added in our DFT code, since our PAW files with 4f electrons in the core are only scalar-relativistic.", "The remaining notes are on the crystal's structure and ground state.", "The ground state's band edges weren't searched for again with spin–orbit coupling, so its gap with that may be too wide."]}, "run_times": {"this_property": ["Our DFT code, HSE06 single point with band energies (12 atoms, 48 k-points, bands at 2 k-points): 4.9 min on 16 vCPUs (Intel Xeon)."]}}